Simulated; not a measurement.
{"film": "amorphous In–Ga oxide (In:Ga = 2:1)", "defect": "one added H", "method": "Plane-wave PAW DFT in VASP 6.6.1, with the potentials In_d, Ga_d_GW, Zn, O and H, at 450 eV, in a periodic amorphous cell of about 72 metal atoms, made self-consistent at the one k-point (¼, ¼, ¼). Each run begins with a rough one in PBEsol, which in a charged cell gives a BRMIX warning, as it starts from neutral atoms. Every run is a single point at a structure that r²SCAN relaxed in our DFT code, in a cell that a learned potential had quenched. A defect's structure is a minimum from a search about one site. It needn't be the lowest there, nor its charge the stable one. The cell has one defect for about 100 O, and a uniform background cancels any charge. Its O are matched to the perfect film's by the least movement, which also names any vacant site, and a distance from the defect is from the nearest of that site and its H. r²SCAN and LAK are meta-GGAs, and HSE06 is a screened hybrid. A quadrupole coupling, as NMR sees it, is C_Q = eQV_zz/h, where V_zz is the largest principal value in size of the electric field gradient at the nucleus, with the atoms at rest and no spin. η is that tensor's asymmetry, from 0 to 1, and near 1 the sign of C_Q means little. Q is 2.85783 for ²H, −25.58 for ¹⁷O, 772 for ¹¹⁵In, 107 for ⁷¹Ga and 122 for ⁶⁷Zn, in mb (Pyykkö, Mol. Phys. 116, 1328, 2018), the last good to 8%. The cores are frozen, so their polarisation is left out. The atoms described are any H, any hydroxyl's O, the nearest metal to any H on metal and, where electrons are trapped, the nearby metal or pair of metals whose spheres gain most s electrons in r²SCAN. Beside an H, those must also match the metals that hold the electrons in our DFT code. If that leaves no O or no metal, the most changed one is added, which is that within 4 Å whose 1s level the defect moves most, up or down. In, Ga and Zn count as bonded to O within 2.65, 2.35 and 2.5 Å, and to H within 2.45, 2.2 and 2.25, and H to O within 1.3.", "film's_making": "The film is modelled by 8 cubic, periodic and stoichiometric cells of 180 atoms, with no surface and no hydrogen of their own. A learned potential cooled each from a melt, at 10 K/ps from 1,900 to 700 K, at no pressure. r²SCAN relaxed the cells to zero pressure, though a cube keeps a shear stress of about 1 GPa, and aged them: it put a vacancy (neutral, and +2) or a proton at each O, or a hydride beside each metal atom, relaxed, undid that and relaxed again, and kept any form that was over 0.04 eV lower with no O–O or metal–metal bond. A wider search can still find lower ones. A sputtered or ALD film isn't made so, and its structure may differ.", "known_errors": "Against PySCF's r²SCAN with all electrons in 11 small molecules, the gradients at In, Ga and Zn were on average 10 to 12% too small with the usual potentials, and 2 to 4% with semicore ones, which free the next s and p shells. With either they were about 4% too small at O, and 3% too large at H. In four cells of amorphous InGaZnO₄, semicore potentials raised In's by 10%, Ga's by 9% and Zn's by 4%. No value here is corrected for that. In five defects' cells with the usual potentials, a cutoff of 600 eV or four k-points moved an element's in r²SCAN by under 1% on average. No larger cell was tried, and no second code has repeated a film.", "lab_check": "Against seven measured couplings of Zn, Ga and O in crystalline oxides and hydroxides, r²SCAN's median miss was 20%, which misses our bar of 15%, LAK's 20% and HSE06's 18%. r²SCAN's were 20 to 26% too small at three Ga, 43% at the one Zn, and up to 17% too large at three O. With semicore potentials, which we tried afterwards, its median miss was 18%. We found none at In or H, or in a film.", "series": "Quadrupole couplings: added H atoms in amorphous In–Ga oxide (In:Ga = 2:1)", "cell": {"name": "cell 1, site 177", "atoms_with_no_defect": "In48 Ga24 O108", "side_Å": 13.25, "film's_density_g/cm³": 6.44}, "charge": "−1", "hydrogen_is": "a hydroxyl", "atoms_within_4_Å_of_the_defect_or_described_below,_by_their_numbers_in_this_cell,_xyz_in_Å": "H 180: 0.00 0.00 0.00; O 122: 0.53 -0.81 0.00; O 177: 1.57 1.38 -0.65; O 127: -1.79 1.35 -0.64; Ga 69: 2.39 -0.33 -0.12; In 16: -0.70 -2.36 0.71; O 136: -1.64 -0.69 1.88; In 25: 0.14 1.43 -2.22; O 75: -0.52 1.81 2.06; Ga 60: -0.23 0.06 2.79; O 164: -1.54 -2.06 -1.33; In 9: 0.79 2.71 0.76; In 17: -2.72 -0.34 -1.45; O 151: 1.59 -0.32 2.77; O 133: -1.21 -0.04 -3.07; In 13: -2.80 1.28 1.30; In 4: -0.06 -1.89 -2.90; O 158: 2.73 -1.98 0.95; O 83: -0.23 3.32 -1.32; O 131: 3.18 -0.84 -1.73; O 106: 3.58 0.70 0.89; O 121: -3.74 -0.46 0.43; O 97: 0.60 -3.76 -0.11; O 162: 0.09 -2.73 2.67; Ga 59: 1.86 -2.23 2.71", "about_this_form": ["Its H is bonded as at charge +1, and metals nearby trap the two further electrons. Except in Ga-rich films with no In, such forms nearly always lie over their site's form at +1 in HSE06, even with the Fermi level at the conduction edge."], "nuclei": [{"nucleus": "²H of atom 180", "is": "a hydroxyl's H", "neighbours_(and_how_many_O_each_metal_has)": "nearest O at 0.967 and 2.19 Å; its O has Ga at 1.92 Å (5 O), In at 2.11 Å (6 O)", "C_Q_MHz": {"r²SCAN": 0.287, "LAK": 0.287, "HSE06": 0.289}, "η": {"r²SCAN": 0.05, "LAK": 0.05, "HSE06": 0.04}}, {"nucleus": "¹⁷O of atom 122", "is": "a hydroxyl's O", "neighbours_(and_how_many_O_each_metal_has)": "Ga at 1.92 Å (5 O), In at 2.11 Å (6 O); H at 0.967 Å", "from_the_defect_Å": 0.97, "in_the_perfect_film": "Ga at 1.95 Å (5 O), In at 2.25 Å (5 O), In at 2.31 Å (6 O), In at 2.40 Å (7 O)", "moved_from_there_Å": 0.86, "in_the_perfect_film_in_r²SCAN": {"C_Q_MHz": -2.79, "η": 0.9}, "C_Q_MHz": {"r²SCAN": -6.82, "LAK": -7.15, "HSE06": -6.79}, "η": {"r²SCAN": 0.79, "LAK": 0.68, "HSE06": 0.83}}, {"nucleus": "¹¹⁵In of atom 4", "is": "a metal with a share of the trapped electrons", "neighbours": "O at 2.17, 2.18 and 2.19 Å; nearest metal In at 2.90 Å", "from_the_defect_Å": 3.46, "in_the_perfect_film": "O at 2.12, 2.12, 2.13, 2.17 and 2.25 Å; nearest metal In at 3.25 Å", "moved_from_there_Å": 0.15, "s_electrons_gained_in_r²SCAN": 0.25, "in_the_perfect_film_in_r²SCAN": {"C_Q_MHz": -223, "η": 0.97}, "C_Q_MHz": {"r²SCAN": -331, "LAK": -342, "HSE06": -349}, "η": {"r²SCAN": 0.44, "LAK": 0.41, "HSE06": 0.42}}], "other_atoms_within_4_Å": {"columns": "the atom (and its neighbours), its distance from the defect in Å, C_Q in MHz in the perfect film in r²SCAN, the same here in r²SCAN, LAK and HSE06, and η here in r²SCAN", "rows": ["O 177 (In2Ga, was In3Ga) 2.19 -2.73 4.32 4.02 4.52 0.38", "O 127 (In4) 2.34 1.97 1.92 1.74 2.07 0.48", "Ga 69 (5 O) 2.42 12.2 -5.7 -5.6 -5.9 0.80", "In 16 (6 O) 2.57 -128 -88 -87 -90 0.60", "O 136 (In3Ga) 2.59 3.95 3.69 3.48 3.87 0.85", "In 25 (6 O, was 7 O) 2.65 130 219 218 230 0.70", "O 75 (In3Ga) 2.79 -2.63 2.87 2.69 -2.97 0.95", "Ga 60 (4 O) 2.80 15.9 16.4 16.6 17.0 0.79", "O 164 (In4) 2.89 -2.42 -2.20 -2.14 -2.18 0.43", "In 9 (5 O) 2.92 183 147 146 156 0.38", "In 17 (5 O) 3.11 121 111 110 116 0.81", "O 151 (Ga3) 3.21 5.32 6.15 5.85 6.29 0.75", "O 133 (In3Ga) 3.30 -2.93 -2.80 -2.72 -2.84 0.26", "In 13 (6 O) 3.34 190 185 182 195 0.77", "O 158 (InGa3) 3.50 -1.87 -1.89 -1.84 -1.94 0.93", "O 83 (In3Ga) 3.58 3.04 -2.81 -2.68 -2.91 0.82", "O 131 (InGa2) 3.72 4.32 5.16 4.81 5.43 0.47", "O 106 (InGa2) 3.76 4.86 5.41 5.09 5.58 0.17", "O 121 (In4) 3.80 1.54 1.76 1.60 1.93 0.63", "O 97 (In2Ga) 3.81 4.56 4.47 4.06 4.75 0.27", "O 162 (In2Ga) 3.82 4.70 4.42 4.10 4.67 0.76", "Ga 59 (5 O) 3.97 6.2 -5.0 -5.2 -5.1 0.33"]}, "run_times": ["r²SCAN ground state, with core levels and field gradients, in VASP, 2 runs (180 to 181 atoms): 724 to 1,201 s each on 16 vCPUs (AMD EPYC).", "LAK ground state, with core levels and field gradients, in VASP (181 atoms): 636 s on 16 vCPUs (Intel Xeon).", "HSE06 ground state, with core levels and field gradients, in VASP (181 atoms): 3,090 s on 16 vCPUs (AMD EPYC)."]}